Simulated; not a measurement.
{"formula": "BaAg2TiS4", "space_group": "I222", "property": "Seebeck coefficient against doping and temperature", "of": {"carriers": "electrons"}, "method": {"name": "Boltzmann equation at a constant relaxation time, on HSE06's bands with spin–orbit coupling, as our own script fitted them to its levels and r²SCAN's", "program": "The DFT code and BoltzTraP2 26.3.1", "known_error": "In our tests on 16 doped crystals with gaps under 1 eV in r²SCAN, it missed 66 measured coefficients by 20 μV/K in the median, and nine in ten by under 70."}, "notes": ["BoltzTraP2 interpolated the bands from 129 k-points that symmetry leaves distinct, and misses further points near the edges by about 1 meV.", "Each mass is that of one parabolic band with as many electrons and the same conductivity or Seebeck coefficient.", "The values without an axis are for grains of all orientations side by side.", "While one sign of carrier conducts, the coefficient depends on how the relaxation time changes with energy, and not on its length. The second set of values has scattering in proportion to the density of states, which in doped crystals missed measurements by more, nearly always falling short, and sometimes had the wrong sign.", "Doping only moves the Fermi level in the static crystal's bands, which is crude at 10²¹ per cm³. Phonon drag and polarons are left out, and whether the crystal can be so doped or so heated isn't calculated.", "The remaining notes are on the crystal's structure and ground state.", "r²SCAN puts Cu's and Ag's filled d levels too high, so such a compound's gap is typically 0.6 to 1.1 eV too narrow, and can close."], "caution": "Some of these results are doubtful; see the notes after them.", "values": {"net_doping_per_cm3": [1e+18, 1e+19, 1e+20, 1e+21], "seebeck_coefficient_microvolt_per_K": {"300 K": [-539, -343, -165, -61], "600 K": [-657, -459, -269, -124], "900 K": [-718, -532, -337, -165]}, "seebeck_coefficient_with_scattering_by_density_of_states_microvolt_per_K": {"300 K": [-467, -272, -98, -9], "600 K": [-571, -374, -184, -41], "900 K": [-527, -439, -246, -78]}, "seebeck_coefficient_by_axis_microvolt_per_K": {"a": {"300 K": [-547, -351, -181, -90], "600 K": [-697, -500, -311, -160], "900 K": [-757, -573, -378, -197]}, "b": {"300 K": [-569, -373, -194, -78], "600 K": [-694, -496, -304, -148], "900 K": [-743, -563, -367, -186]}, "c": {"300 K": [-531, -335, -155, -40], "600 K": [-634, -436, -244, -93], "900 K": [-690, -501, -306, -135]}}, "conductivity_over_relaxation_time_1e18_per_ohm_m_s": {"300 K": [0.022, 0.22, 2.0, 13], "600 K": [0.016, 0.16, 1.5, 12], "900 K": [0.013, 0.13, 1.2, 10]}, "conductivity_over_relaxation_time_by_axis_1e18_per_ohm_m_s": {"a": {"300 K": [0.012, 0.12, 1.1, 10], "600 K": [0.01, 0.1, 1.0, 10], "900 K": [0.01, 0.099, 0.99, 9.6]}, "b": {"300 K": [0.0083, 0.083, 0.83, 7.8], "600 K": [0.008, 0.08, 0.79, 7.5], "900 K": [0.0074, 0.073, 0.72, 6.8]}, "c": {"300 K": [0.047, 0.47, 4.1, 21], "600 K": [0.031, 0.3, 2.8, 18], "900 K": [0.021, 0.21, 2.0, 14]}}, "undoped_seebeck_coefficient_microvolt_per_K": {"900 K": 496}, "undoped_seebeck_coefficient_with_scattering_by_density_of_states_microvolt_per_K": {"900 K": 714}, "undoped_seebeck_coefficient_by_axis_microvolt_per_K": {"a": {"900 K": 534}, "b": {"900 K": 576}, "c": {"900 K": 422}}, "undoped_conductivity_over_relaxation_time_1e18_per_ohm_m_s": {"900 K": 0.0028}, "undoped_conductivity_over_relaxation_time_by_axis_1e18_per_ohm_m_s": {"a": {"900 K": 0.0025}, "b": {"900 K": 0.0022}, "c": {"900 K": 0.0037}}, "undoped_carriers_of_each_sign_per_cm3": {"900 K": 3.7e+16}, "fermi_level_above_the_conduction_band_bottom_eV": {"300 K": [-0.1, -0.04, 0.04, 0.17], "600 K": [-0.27, -0.15, -0.02, 0.15], "900 K": [-0.47, -0.29, -0.1, 0.11]}, "conductivity_mass_in_electron_masses": {"300 K": [1.3, 1.3, 1.4, 2.2], "600 K": [1.7, 1.7, 1.8, 2.4], "900 K": [2.2, 2.2, 2.3, 2.7]}, "seebeck_mass_in_electron_masses": {"300 K": [1.4, 1.4, 1.5, 2.1], "600 K": [1.8, 1.8, 1.8, 2.3], "900 K": [2.1, 2.1, 2.1, 2.4]}, "highest_power_factor_over_relaxation_time_1e10_W_per_m_K2_s": {"300 K": 5.6, "600 K": 18, "900 K": 28}, "doping_at_that_power_factor_per_cm3": {"300 K": 2e+20, "600 K": 1e+21, "900 K": 1e+21}, "seebeck_coefficient_at_that_power_factor_microvolt_per_K": {"300 K": -130, "600 K": -124, "900 K": -165}, "gap_of_these_bands_eV": 1.25}, "structure": {"cell": {"a": 6.551, "b": 7.21, "c": 8.194}, "sites": [["Ag", "4i", 0, 0, 0.3199], ["Ba", "2b", 0.5, 0, 0], ["Ti", "2d", 0, 0.5, 0], ["S", "8k", 0.1892, 0.3102, 0.837]], "relaxed_in": "r²SCAN", "starting_structure": "a calculated one from the Alexandria database"}, "ground_state": {"method": "r²SCAN", "program": "dft", "energy_above_hull_meV_per_atom": 2, "magnetic_order": "none"}, "notes_on_the_results": {"notes": ["The bands are r²SCAN's, corrected by a fit to HSE06's own levels at 44 k-points. Near the edges the fit misses a point that is left out of it by about 4 meV, on average.", "The bands have a gap of 1.25 eV, against a gap of 0.59 eV in r²SCAN with spin–orbit coupling.", "Within 0.3 eV of their bottom, the conduction bands have minima at the zone-boundary point k = (0, 0, 1) (one valley) and at a point near k = (0.17, 0, 1) (2 valleys, 0.23 eV higher). Here k is in the reciprocal axes of the conventional cell. Valleys with a barrier of under 15 meV between them count as one.", "The undoped crystal's own electrons and holes change the coefficient by 10 μV/K or more up to 10¹⁸ per cm³ at 900 K, and the second set's often at heavier doping and lower temperature too. Those values hang on the gap, and on giving electrons and holes the same relaxation time.", "The undoped values hang on the gap, and the coefficient above all on the assumption that electrons and holes have the same relaxation time. At 900 K they hold only for a perfect crystal, since a real one's defects can outnumber so few carriers. At 300 and 600 K the gap is too wide for the sums to give them.", "The highest power factor is sought among the dopings of 10¹⁷ to 10²¹ per cm³ that give the coefficient the carriers' own sign, and leave the Fermi level within 0.5 eV of the gap. At 600 and 900 K it is still rising at one of those limits."]}, "run_times": {"this_property": ["r²SCAN+SOC single point with band energies, 5 runs (8 atoms, 96 k-points): from 14 s (bands at 8 k-points) to 30 s (bands at 46 k-points) on 16 vCPUs (Intel Xeon), summing to 1.9 min.", "Gaussian-process model of a hybrid's correction to the bands, 3 runs: 1 to 2 s each on 4 vCPUs (AMD EPYC), summing to 4 s.", "HSE06+SOC single point with band energies, 2 runs (8 atoms, 3×3×3 k-mesh, light settings): 4.2 min (bands at 20 k-points) and 4.2 min (bands at 16 k-points) on 16 vCPUs (Intel Xeon).", "BoltzTraP2, band interpolation and Boltzmann transport (8 atoms, 12 bands, 129 irreducible k-points): 8 s on 4 vCPUs (AMD EPYC).", "BoltzTraP2, band interpolation and search for valleys (8 atoms, 12 bands, 129 irreducible k-points): 4 s on 4 vCPUs (AMD EPYC).", "Together these used 2.8 vCPU-hours."]}}